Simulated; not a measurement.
{"formula": "SrPt2In4", "space_group": "Pnma", "property": "relaxed structure and formation energy", "method": {"name": "r²SCAN", "program": "our DFT code", "known_error": "On alloys and other crystals with few anions or none in our tests, it missed measured formation enthalpies by 0.05 eV per atom and volumes by 1.5% on average. Its competing phases and elements may have used any of our builds. Put on one zero, their energies agreed within 0.13 meV per atom in nine of ten, but about one magnetic run in fifty ended in another state."}, "notes": ["A learned potential took the relaxation's first steps, and DFT finished it. No distortion of lower symmetry was looked for, except any that an order of spins or orbitals brings, so the crystal may be unstable against one.", "The values with spin–orbit coupling rest on a further run, with no atom moved. All the others leave it out. In our tests on six compounds, our DFT code and VASP differed by 0.01 eV per atom on average in the coupling's effect on the formation energy.", "The hull is built from a list of measured and predicted phases of these elements, in the same method. Most of those were relaxed by a learned potential and then loosely by DFT, which in a few left the potential's cell as it was.", "In our tests the cohesive energies of 22 transition metals missed by 0.4 eV per atom on average, and a compound carries its elements' errors in proportion.", "The states at the Fermi level are averaged over about 0.1 eV.", "A label such as Pt1 counts that element's sites, in the structure's order.", "The formation energy is relative to fcc Sr (ferromagnetic in r²SCAN, unlike the real metal; the moments lower that metal by about 8 meV per Sr atom), fcc Pt and tetragonal In.", "Our list of phases has no other structure of this formula, so none was compared."], "structure": {"cell": {"a": 18.563, "b": 4.612, "c": 7.307}, "sites": [["Sr", "4c", 0.1412, 0.25, 0.0268], ["Pt", "4c", 0.2167, 0.25, 0.535], ["Pt", "4c", 0.4618, 0.25, 0.7515], ["In", "4c", 0.0696, 0.25, 0.4895], ["In", "4c", 0.3083, 0.25, 0.2359], ["In", "4c", 0.3143, 0.25, 0.8283], ["In", "4c", 0.4657, 0.25, 0.3513]], "relaxed_in": "r²SCAN", "before_relaxation": {"source": "a calculated one from the Alexandria database", "space_group": "Pnma", "cell": {"a": 18.773, "b": 4.619, "c": 7.397}, "sites": [["Sr", "4c", 0.1412, 0.25, 0.0308], ["Pt", "4c", 0.2182, 0.25, 0.5364], ["Pt", "4c", 0.46, 0.25, 0.7537], ["In", "4c", 0.0706, 0.25, 0.4957], ["In", "4c", 0.3095, 0.25, 0.2379], ["In", "4c", 0.3139, 0.25, 0.8301], ["In", "4c", 0.4658, 0.25, 0.352]]}}, "values": {"formation_energy_eV_per_atom": -0.697, "energy_above_hull_meV_per_atom": 20, "cohesive_energy_eV_per_atom": 3.95, "band_gap_eV": 0.0, "states_at_fermi_level_per_eV_per_atom": 0.4, "unenhanced_sommerfeld_coefficient_mJ_per_K2_per_mol_of_atoms": 0.95, "density_g_per_cm3": 9.95, "volume_Å3_per_atom": 22.34, "magnetic_order": "none", "formation_energy_with_spin_orbit_eV_per_atom": -0.681, "band_gap_with_spin_orbit_eV": 0.0, "states_at_fermi_level_with_spin_orbit_per_eV_per_atom": 0.4, "dimensions_of_bonding": 3, "is_polar": false, "nearest_neighbours_Å": {"Pt–In": 2.75, "Sr–In": 3.27}, "neighbours": {"Sr": "10 In at 3.27 to 3.63 Å and 4 Pt (2 at 3.42 and 2 at 3.50 Å)", "Pt1": "7 In at 2.75 to 2.82 Å and 2 Sr at 3.50 Å", "Pt2": "7 In at 2.75 to 2.95 Å and 2 Sr at 3.42 Å", "In1": "4 Pt (2 at 2.75 and 2 at 2.95 Å), 7 In at 3.15 to 3.57 Å and 1 Sr at 3.63 Å", "In2": "3 Pt at 2.77 Å, 4 In (1 at 2.98, 1 at 3.04 and 2 at 3.31 Å) and 3 Sr (2 at 3.27 and 1 at 3.46 Å)", "In3": "4 Pt (1 at 2.79, 1 at 2.81 and 2 at 2.82 Å), 5 In (1 at 2.98, 2 at 3.31 and 2 at 3.37 Å) and 3 Sr (2 at 3.29 and 1 at 3.53 Å)", "In4": "3 Pt (2 at 2.77 and 1 at 2.92 Å), 6 In at 3.04 to 3.57 Å and 3 Sr (2 at 3.30 and 1 at 3.38 Å)"}, "lowest_mixture_of_other_formulas": [{"formula": "SrPtIn2", "space_group": "Cmcm", "share_of_atoms": 0.571, "formation_energy_eV_per_atom": -0.8, "structure_is_from": "the Materials Project"}, {"formula": "PtIn2", "space_group": "Fm-3m", "share_of_atoms": 0.429, "formation_energy_eV_per_atom": -0.608, "structure_is_from": "the Materials Project"}], "energy_above_that_mixture_meV_per_atom": 20}, "notes_on_the_results": {"notes": ["No lower state came from starting with parallel or opposed spins."]}, "run_times": {"relaxation_and_ground_state": ["The learned potential PET-MAD, first guess at the structure, which DFT may not use (28 atoms): 13 s on 4 vCPUs (Intel Xeon).", "Our DFT code, r²SCAN single point, 2 runs (28 atoms): 52 s (48 k-points, light settings) and 64 s (18 k-points, spin-polarised) on 4 vCPUs (Intel Xeon).", "Our DFT code, r²SCAN single point, 9 runs: from 26 s (28 atoms, 48 k-points, spin-polarised, light settings) to 60 s (28 atoms, 140 k-points) on 16 vCPUs (Intel Xeon), summing to 5.8 min.", "Our DFT code, r²SCAN relaxation (28 atoms, 80 k-points, 5 steps): 42 s on 16 vCPUs (Intel Xeon).", "Our DFT code, r²SCAN single point with band energies (28 atoms, 84 k-points, bands at 102 k-points): 70 s on 16 vCPUs (Intel Xeon).", "Our DFT code, r²SCAN single point with density of states (28 atoms, 30 k-points, 240-point k-mesh for the density of states): 40 s on 16 vCPUs (Intel Xeon).", "Our DFT code, r²SCAN+SOC single point with density of states (28 atoms, 30 k-points, 240-point k-mesh for the density of states): 2.6 min on 16 vCPUs (Intel Xeon).", "Together these used 3.1 vCPU-hours."]}}